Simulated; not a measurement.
{"formula": "C16H10Cl4O6Zn", "space_group": "P-1", "property": "band gap under pressure", "method": {"name": "r²SCAN+rVV10, from cells of slightly less and more volume with the shape and atoms relaxed, at 0 K", "program": "dft", "known_error": "In our tests of r²SCAN on nine mostly stiff crystals without moments, the gap's dE/d ln V was on average 1.0 eV from the measured one and its dE/dP 7 meV per GPa, though a soft crystal's error per GPa can be many times that."}, "notes": ["Its molecules, chains or layers are only weakly bound to one another, so the modulus, and any slope per GPa, is rough.", "The remaining notes are on the crystal's structure and ground state.", "The gap in r²SCAN+rVV10 is typically 20 to 30% too narrow, by our tests."], "caution": "Some of these results are doubtful; see the notes after them.", "values": {"gap_slope_with_pressure_meV_per_GPa": -49.7, "gap_slope_with_log_volume_eV": 0.74, "least_direct_gap_slope_with_log_volume_eV": 0.82, "hydrostatic_bulk_modulus_GPa": 14.8}, "structure": {"cell": {"a": 4.666, "b": 10.249, "c": 18.537, "alpha": 80.19, "beta": 90.49, "gamma": 83.2}, "sites": [["Zn", "2i", 0.1704, 0.0373, 0.4127], ["H", "2i", 0.1682, 0.6113, 0.9017], ["H", "2i", 0.1877, 0.6021, 0.4598], ["H", "2i", 0.2365, 0.3355, 0.2662], ["H", "2i", 0.3412, 0.063, 0.0252], ["H", "2i", 0.3099, 0.3247, 0.8016], ["H", "2i", 0.39, 0.7678, 0.8109], ["H", "2i", 0.3754, 0.0814, 0.2372], ["H", "2i", 0.425, 0.9129, 0.2777], ["H", "2i", 0.4993, 0.6251, 0.5091], ["H", "2i", 0.4541, 0.3063, 0.3895], ["C", "2i", 0.0532, 0.0107, 0.112], ["C", "2i", 0.1039, 0.7172, 0.8974], ["C", "2i", 0.1007, 0.2354, 0.0567], ["C", "2i", 0.1392, 0.7733, 0.5099], ["C", "2i", 0.1555, 0.9438, 0.8411], ["C", "2i", 0.1811, 0.0994, 0.0611], ["C", "2i", 0.2299, 0.8069, 0.8461], ["C", "2i", 0.2426, 0.4218, 0.6897], ["C", "2i", 0.2638, 0.6295, 0.5104], ["C", "2i", 0.3016, 0.5265, 0.635], ["C", "2i", 0.3, 0.97, 0.6756], ["C", "2i", 0.3593, 0.4063, 0.7601], ["C", "2i", 0.3881, 0.4017, 0.2784], ["C", "2i", 0.4596, 0.0014, 0.7411], ["C", "2i", 0.4562, 0.5042, 0.2248], ["C", "2i", 0.489, 0.6138, 0.6517], ["O", "2i", 0.0304, 0.9717, 0.6787], ["O", "2i", 0.0623, 0.2019, 0.4479], ["O", "2i", 0.1734, 0.5353, 0.5678], ["O", "2i", 0.2517, 0.8564, 0.4645], ["O", "2i", 0.2729, 0.0394, 0.795], ["O", "2i", 0.435, 0.9455, 0.6197], ["Cl", "2i", 0.0276, 0.3059, 0.669], ["Cl", "2i", 0.1517, 0.8416, 0.1178], ["Cl", "2i", 0.2622, 0.3445, 0.9925], ["Cl", "2i", 0.3036, 0.5222, 0.1378]], "relaxed_in": "r²SCAN+rVV10", "starting_structure": "a measured one from the Crystallography Open Database"}, "ground_state": {"method": "r²SCAN+rVV10", "program": "dft", "energy_above_hull_meV_per_atom": 284, "band_gap_eV": 3.42, "magnetic_order": "none"}, "notes_on_the_results": {"notes": ["With 2% less and more volume (steps of 0.02 in ln V), and the shape and atoms relaxed, the pressure changes by +0.32 and −0.27 GPa, which is a bulk modulus of 14.8 GPa. Each 1% of volume changes a by 0.35%, b by 0.41% and c by 0.34%, and the angles too.", "The r²SCAN+rVV10 gap changes by −15 meV when squeezed and by +14 meV when stretched, so dE/d ln V is 0.74 eV and dE/dP is −49.7 meV per GPa.", "The least direct gap changes by −17 meV when squeezed and by +16 meV when stretched, so its dE/d ln V is 0.82 eV and its dE/dP is −55.3 meV per GPa.", "A slope of under 1 eV in the volume is within the method's error, so even its sign is unsure.", "The remaining notes are on the crystal's structure and ground state.", "Its volume ends 5% smaller than in the measured structure from which it began. The calculation leaves out thermal and zero-point expansion."]}, "run_times": {"this_property": ["r²SCAN+rVV10 relaxation in a fixed cell, 11 runs (74 atoms, 48 k-points): from 52 s (2 steps) to 3.3 min (8 steps) on 16 vCPUs (Intel Xeon), summing to 26 min.", "r²SCAN+rVV10 single point with band energies, 3 runs (74 atoms, 12 k-points, bands at 58 k-points): 50 to 63 s each on 16 vCPUs (Intel Xeon), summing to 2.8 min.", "Together these used 7.7 vCPU-hours."]}}